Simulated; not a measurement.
{"formula": "Cs2AgAsI6", "space_group": "Fm-3m", "property": "electric field gradients and quadrupole couplings", "method": {"name": "r²SCAN+rVV10", "program": "dft", "known_error": "In our tests on 74 crystals, 83 quadrupole couplings of various elements lay typically 10% from the measured ones, and within 25% four times in five, though small ones can be far off."}, "notes": ["The gradients are for atoms at rest. Vzz is the tensor's principal value of largest size. A coupling is the size of eQVzz/h, for the isotope's tabulated quadrupole moment Q (Stone, IAEA, INDC(NDS)-0833, 2021).", "Spin–orbit coupling is left out, which can move the gradients at and beside I. In our tests it moved some heavy elements' by next to nothing, and Bi's in Bi₂Se₃ by over half.", "The remaining notes are on the crystal's structure and ground state.", "r²SCAN+rVV10 puts Cu's and Ag's filled d levels too high, so such a compound's gap is typically 1 to 2 eV too narrow, and can close."], "values": {"sites": {"Cs": {"Vzz_1e21_V_per_m2": 0.0}, "Ag": {"Vzz_1e21_V_per_m2": 0.0}, "As": {"Vzz_1e21_V_per_m2": 0.0}, "I": {"Vzz_1e21_V_per_m2": 60.2, "asymmetry": 0.0, "Vzz_axis": "along ⟨100⟩ (along its bonds to Ag and As)", "isotope": "127I", "quadrupole_coupling_size_MHz": 1002, "highest_NQR_line_MHz": 301}}}, "structure": {"cell": {"a": 11.635}, "sites": [["Cs", "8c", 0.25, 0.25, 0.25], ["Ag", "4a", 0, 0, 0], ["As", "4b", 0.5, 0.5, 0.5], ["I", "24e", 0.2536, 0, 0]], "relaxed_in": "r²SCAN+rVV10", "starting_structure": "a calculated one from the Alexandria database"}, "ground_state": {"method": "r²SCAN+rVV10", "program": "dft", "energy_above_hull_meV_per_atom": 18, "magnetic_order": "none"}, "notes_on_the_results": {"notes": ["Among the atoms of I, Vzz lies along 3 different directions.", "By Löwdin's projections, I's p orbital along the axis of Vzz holds 1.51 electrons, and the two across it 1.88 each on average. These counts move charge from anions to cations, so they compare only between sites with like neighbours, and to about 0.03 electron. In our tests such counts followed large changes of a gradient, but not always those of about 10%."]}, "run_times": {"this_property": ["r²SCAN+rVV10 single point with electric field gradients (10 atoms, 5×5×5 k-mesh): 23 s on 4 vCPUs (Intel Xeon).", "r²SCAN+rVV10 single point (10 atoms, 5×5×5 k-mesh): 36 s on 4 vCPUs (Intel Xeon).", "Together these used 3.9 vCPU-minutes."]}}